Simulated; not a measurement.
{"material": "amorphous SiO₂/largely crystalline HfO₂ with an oxide layer of 75% Ga and 25% Ti", "family": "dipole layers between amorphous silica and largely crystalline hafnia", "design": {"dopant": "Ga", "codopant": "Ti", "share": 25}, "added_cations_1e14_per_cm2": {"Ga": 5.44, "Ti": 1.81}, "method": "Learned potentials made this structure. NEP89 quenched the two films, and PET-MAD relaxed them, and then, with every mass set to 25 u, melted the middle of the stack at 5000 K, held it at 3200 K for 4.5 ps, cooled it to 1400 K in 9 ps and then to 100 K, and relaxed it. r²SCAN at 500 eV (PAW, Γ point, dipole correction) then relaxed it for up to 12 steps, towards 0.12 eV/Å. Atoms tagged 0 stayed where the potentials put them, and those tagged 2 moved as one body. The undoped stacks' and crystalline oxides' values were calculated beforehand in the DFT code, with the same PAW files. A threshold shift is the vacuum step of a blank, which is the same stack with a layer of HfO₂, less this stack's.", "check_against_measurements": "This method missed its check: for six elements, differences between mean shifts were 0.32 V off, where 0.25 was allowed and predicting no change gives 0.44. That supports a large change's direction, and not its size. The other quantities are unchecked. No measured shift was compared for Ga. Measured with Ti alone, in other stacks: about +0.25 V for 1 nm of its oxide (Maeng et al., Applied Physics Letters 96, 082905, 2010).", "limits": "There is no silicon channel, gate metal or fixed charge, and the layer was put at the interface by hand. The potentials have no explicit long-range electrostatics. PET-MAD's energies favour large dipoles more than r²SCAN's do, so it probably exaggerates differences between layers. The slab's free faces can set its gap. The melt's height is fixed by an assumed volume for each oxide, which the added thickness mostly repeats.", "note": "This is one small glass. Its step scatters from glass to glass by 0.6 to 1.2 V, depending on the layer, so only the mean of many is a prediction. A state's shares are as the DFT code divides it among the atoms, and another division would give other shares.", "zero_of_the_shifts": "The blank only adds HfO₂ to HfO₂, which should shift nothing, yet its vacuum step lies 0.26 ± 0.05 V from that of the stack with no layer, for an unknown cause. So the zero of these shifts is unsure by about that much, and those from the blank were mostly more negative than the measured ones.", "threshold_shift_of_all_cells_V": {"mean": 0.077, "standard_error": 0.066, "cells": 128, "mean_from_the_stack_with_no_layer": 0.342}, "r2SCAN": {"vacuum_step_hafnia_less_silica_eV": -1.46, "slab_gap_eV": 3.449, "highest_filled_state_shares": {"O": 0.95, "Si": 0.01, "Hf": 0.04, "Ga": 0.01, "Ti": 0.0}, "lowest_empty_state_shares": {"O": 0.22, "Si": 0.0, "Hf": 0.06, "Ga": 0.0, "Ti": 0.72}, "threshold_shift_V": 0.091, "largest_force_left_eV_per_angstrom": 0.081, "dopants": {"Ga": {"effective_coordination_number": 4.51, "oxygen_bond_angstrom": 1.907, "share_of_its_oxygens_on_Si": 0.39, "share_of_its_oxygens_on_Hf": 0.65}, "Ti": {"effective_coordination_number": 4.15, "oxygen_bond_angstrom": 1.841, "share_of_its_oxygens_on_Si": 0.67, "share_of_its_oxygens_on_Hf": 0.44}}, "Si_O_Si_bridges": 40, "oxygens_on_one_Si": 16, "O_O_bonds": 0}, "structure_from_the_learned_potentials": {"cell_angstrom": [10.5, 10.5, 29.0], "elements": "O O Si O O O O Si Si O O Si O O O Si O O Si Si Si O O Si O O O Si O O Si Si O O O O O Si Si O O O Si Si O O Si O O Si O O O O O O O O O Si O Si Si O O O O Si Si O O Si Hf O O O Hf Hf O O O Hf O Hf O Hf Hf O O Hf Hf O O O O Hf O O O O Hf Hf O Hf Hf O O O O O O O O O Hf Hf Hf Hf O O O O O Hf O O Hf O O O O Hf O O O Hf Hf O O O Hf O O O Ga Ga O O O Ti O O Ti Ga O Ga O O O Ga O Ga O O O", "tags": "100010111010110001101101111100110011101101010001000101011110010100001000112212121111212222222122211212122112112211121222122111111112122211221221111111111111111111111", "positions_angstrom": [[2.76, 3.135, 15.372], [0.514, 7.755, 8.198], [7.578, 5.099, 6.236], [5.448, 2.96, 7.59], [9.822, 9.125, 14.549], [6.96, 9.418, 6.019], [9.869, 8.023, 12.104], [9.571, 5.076, 14.131], [2.631, 0.55, 9.668], [1.35, 4.02, 5.652], [0.466, 2.233, 19.554], [0.034, 3.964, 6.636], [3.074, 0.094, 11.191], [3.412, 0.697, 13.862], [3.249, 5.728, 5.882], [6.077, 6.374, 8.49], [7.47, 6.648, 5.662], [10.0, 6.237, 10.088], [1.473, 4.031, 15.698], [3.808, 7.034, 6.646], [6.346, 4.066, 10.182], [9.47, 5.443, 12.553], [5.039, 7.69, 5.817], [8.426, 1.21, 12.26], [1.378, 6.429, 11.974], [9.353, 2.485, 11.786], [7.353, 2.881, 9.548], [4.792, 4.77, 12.376], [6.71, 7.757, 7.923], [0.316, 5.029, 7.828], [7.77, 1.219, 9.37], [2.361, 0.35, 12.637], [4.504, 6.445, 8.02], [2.979, 3.756, 7.723], [5.664, 2.954, 14.595], [1.488, 1.718, 12.588], [0.447, 4.273, 14.445], [4.164, 3.02, 8.547], [10.282, 6.532, 11.67], [9.514, 0.04, 12.427], [4.05, 3.232, 5.399], [2.059, 6.092, 9.474], [5.555, 2.891, 5.984], [10.284, 9.282, 13.008], [9.461, 0.794, 8.83], [3.743, 1.508, 8.956], [9.966, 0.881, 7.3], [7.594, 0.741, 10.907], [0.534, 10.145, 6.988], [2.902, 4.169, 6.132], [2.411, 9.718, 8.727], [6.377, 5.739, 9.954], [6.595, 4.036, 5.472], [6.228, 4.124, 11.806], [0.008, 2.388, 7.024], [7.424, 1.305, 13.56], [5.298, 5.603, 13.695], [3.848, 5.719, 11.429], [1.395, 9.606, 13.028], [0.559, 6.25, 8.838], [9.084, 4.483, 6.07], [6.585, 1.609, 14.958], [1.488, 8.949, 7.642], [4.775, 3.749, 9.821], [8.576, 0.774, 6.49], [6.12, 1.372, 5.809], [6.996, 5.216, 7.771], [7.029, 0.372, 6.745], [2.305, 5.525, 10.983], [2.605, 8.134, 6.756], [6.599, 0.377, 8.369], [6.583, 7.89, 6.298], [1.959, 1.828, 18.207], [3.274, 8.92, 19.819], [6.653, 5.487, 23.593], [1.734, 0.239, 21.787], [4.51, 3.637, 19.509], [2.845, 8.986, 22.069], [8.608, 3.76, 17.914], [9.511, 3.738, 21.588], [6.609, 0.301, 18.256], [5.047, 7.305, 16.278], [8.301, 4.194, 14.641], [1.979, 5.566, 18.326], [4.211, 1.989, 23.557], [2.322, 8.959, 17.878], [0.259, 0.236, 23.174], [4.264, 0.24, 21.593], [9.46, 1.989, 23.548], [2.848, 1.989, 22.078], [8.095, 5.487, 22.065], [9.458, 5.492, 23.544], [6.655, 8.982, 23.593], [6.259, 5.604, 16.215], [1.402, 1.987, 23.601], [5.51, 0.234, 23.178], [4.262, 3.736, 21.594], [6.112, 7.165, 18.084], [8.75, 6.975, 17.694], [6.98, 3.735, 21.786], [4.676, 7.229, 19.605], [5.508, 7.234, 23.171], [3.573, 7.064, 17.857], [5.509, 3.735, 23.179], [8.097, 1.986, 22.071], [1.105, 7.446, 18.809], [3.159, 5.549, 19.993], [1.731, 3.737, 21.788], [0.793, 8.476, 16.531], [9.612, 1.131, 17.576], [9.509, 7.236, 21.582], [6.981, 0.236, 21.784], [1.871, 0.513, 16.376], [8.296, 5.558, 19.92], [10.403, 0.106, 15.975], [0.256, 3.737, 23.176], [7.253, 8.946, 17.977], [2.845, 5.489, 22.071], [1.401, 5.49, 23.595], [9.513, 0.241, 21.586], [5.862, 8.932, 19.73], [4.259, 7.234, 21.587], [6.654, 1.983, 23.597], [4.829, 0.212, 19.555], [8.386, 2.011, 19.861], [0.253, 5.138, 19.289], [9.822, 0.454, 19.452], [2.956, 3.672, 18.177], [6.358, 8.641, 16.159], [1.847, 5.476, 16.331], [9.546, 6.449, 14.977], [0.256, 7.236, 23.168], [8.806, 9.009, 19.645], [1.728, 7.237, 21.776], [4.211, 8.985, 23.543], [8.095, 8.986, 22.063], [7.085, 5.273, 18.18], [5.686, 2.004, 19.855], [6.979, 7.236, 21.776], [1.403, 8.984, 23.593], [9.754, 7.006, 19.476], [9.46, 8.988, 23.539], [4.21, 5.49, 23.549], [3.694, 0.296, 17.876], [6.505, 4.629, 14.69], [3.846, 2.557, 14.087], [3.798, 3.53, 12.623], [0.665, 3.206, 16.893], [3.563, 8.777, 16.064], [9.684, 7.829, 16.126], [3.148, 1.859, 19.931], [1.278, 1.437, 9.908], [0.647, 2.523, 11.248], [3.726, 0.08, 15.778], [5.653, 5.378, 19.685], [9.672, 3.619, 19.571], [8.85, 9.384, 16.798], [1.11, 10.342, 18.82], [7.481, 2.027, 16.254], [9.273, 2.712, 16.397], [9.907, 1.651, 14.989], [7.075, 2.104, 18.35], [5.97, 3.584, 17.992], [1.562, 4.06, 10.986], [5.438, 0.601, 15.425]]}, "structure_after_r2SCAN": {"cell_angstrom": [10.5, 10.5, 29.0], "elements": "O O Si O O O O Si Si O O Si O O O Si O O Si Si Si O O Si O O O Si O O Si Si O O O O O Si Si O O O Si Si O O Si O O Si O O O O O O O O O Si O Si Si O O O O Si Si O O Si Hf O O O Hf Hf O O O Hf O Hf O Hf Hf O O Hf Hf O O O O Hf O O O O Hf Hf O Hf Hf O O O O O O O O O Hf Hf Hf Hf O O O O O Hf O O Hf O O O O Hf O O O Hf Hf O O O Hf O O O Ga Ga O O O Ti O O Ti Ga O Ga O O O Ga O Ga O O O", "tags": "100010111010110001101101111100110011101101010001000101011110010100001000112212121111212222222122211212122112112211121222122111111112122211221221111111111111111111111", "positions_angstrom": [[2.905, 2.625, 15.245], [0.514, 7.755, 8.198], [7.578, 5.099, 6.236], [5.448, 2.96, 7.59], [10.085, 8.638, 14.463], [6.96, 9.418, 6.019], [9.747, 7.687, 12.097], [9.671, 4.523, 13.943], [2.682, 0.51, 9.664], [1.35, 4.02, 5.652], [0.775, 1.545, 19.383], [0.034, 3.964, 6.636], [3.214, -0.058, 11.101], [3.591, 0.232, 13.723], [3.249, 5.728, 5.882], [6.077, 6.374, 8.49], [7.47, 6.648, 5.662], [9.98, 6.113, 10.041], [1.566, 3.438, 15.549], [3.808, 7.034, 6.646], [6.332, 4.055, 10.22], [9.577, 4.983, 12.382], [5.039, 7.69, 5.817], [8.564, 0.886, 12.204], [1.338, 6.249, 11.999], [9.49, 2.188, 11.836], [7.337, 2.841, 9.623], [4.762, 4.626, 12.49], [6.71, 7.757, 7.923], [0.316, 5.029, 7.828], [7.784, 1.191, 9.372], [2.465, 0.02, 12.541], [4.504, 6.445, 8.02], [2.979, 3.756, 7.723], [5.78, 2.432, 14.504], [1.654, 1.429, 12.61], [0.53, 3.685, 14.288], [4.164, 3.02, 8.547], [10.253, 6.246, 11.638], [9.608, -0.317, 12.318], [4.05, 3.232, 5.399], [2.05, 6.059, 9.522], [5.555, 2.891, 5.984], [10.37, 8.926, 12.907], [9.461, 0.794, 8.83], [3.743, 1.508, 8.956], [9.966, 0.881, 7.3], [7.668, 0.588, 10.858], [0.534, 10.145, 6.988], [2.902, 4.169, 6.132], [2.411, 9.718, 8.727], [6.368, 5.72, 9.955], [6.595, 4.036, 5.472], [6.229, 4.133, 11.856], [0.008, 2.388, 7.024], [7.56, 0.864, 13.479], [5.288, 5.305, 13.922], [3.826, 5.613, 11.588], [1.484, 9.252, 12.778], [0.559, 6.25, 8.838], [9.084, 4.483, 6.07], [6.737, 1.1, 14.869], [1.488, 8.949, 7.642], [4.768, 3.737, 9.838], [8.576, 0.774, 6.49], [6.12, 1.372, 5.809], [6.996, 5.216, 7.771], [7.029, 0.372, 6.745], [2.317, 5.414, 11.007], [2.605, 8.134, 6.756], [6.599, 0.377, 8.369], [6.583, 7.89, 6.298], [2.282, 1.188, 18.05], [3.563, 8.247, 19.655], [7.011, 4.807, 23.443], [2.092, -0.441, 21.637], [4.812, 2.992, 19.359], [3.203, 8.306, 21.919], [8.887, 3.107, 17.808], [9.869, 3.057, 21.439], [6.878, -0.359, 18.092], [5.33, 6.635, 16.022], [8.391, 3.631, 14.336], [2.263, 4.908, 18.176], [4.568, 1.309, 23.408], [2.624, 8.27, 17.712], [0.616, -0.445, 23.024], [4.622, -0.441, 21.443], [9.817, 1.308, 23.399], [3.206, 1.308, 21.928], [8.453, 4.806, 21.915], [9.816, 4.811, 23.395], [7.012, 8.302, 23.444], [6.594, 4.953, 16.127], [1.76, 1.307, 23.451], [5.867, -0.447, 23.028], [4.619, 3.056, 21.444], [6.39, 6.511, 17.922], [9.068, 6.301, 17.55], [7.338, 3.054, 21.636], [4.966, 6.558, 19.425], [5.866, 6.554, 23.022], [3.852, 6.363, 17.653], [5.867, 3.055, 23.029], [8.454, 1.306, 21.921], [1.405, 6.782, 18.661], [3.482, 4.875, 19.836], [2.089, 3.057, 21.638], [1.101, 7.854, 16.349], [9.741, 0.47, 17.474], [9.866, 6.555, 21.432], [7.339, -0.445, 21.634], [2.162, -0.032, 16.174], [8.629, 4.886, 19.781], [10.684, -0.511, 15.927], [0.614, 3.056, 23.027], [7.507, 8.272, 17.823], [3.203, 4.808, 21.922], [1.758, 4.809, 23.445], [9.87, -0.44, 21.436], [6.142, 8.269, 19.57], [4.617, 6.554, 21.438], [7.011, 1.303, 23.448], [5.124, -0.445, 19.397], [8.696, 1.337, 19.743], [0.574, 4.468, 19.172], [10.106, -0.226, 19.31], [3.244, 3.028, 18.013], [6.654, 7.968, 15.981], [1.876, 4.884, 16.212], [9.654, 5.883, 14.805], [0.614, 6.556, 23.019], [9.09, 8.33, 19.528], [2.086, 6.557, 21.627], [4.569, 8.304, 23.394], [8.453, 8.305, 21.914], [7.375, 4.627, 18.056], [5.992, 1.342, 19.718], [7.337, 6.556, 21.626], [1.76, 8.303, 23.444], [10.059, 6.34, 19.329], [9.818, 8.307, 23.389], [4.567, 4.809, 23.399], [3.949, -0.358, 17.733], [6.647, 4.085, 14.548], [3.981, 2.094, 13.945], [3.889, 3.3, 12.653], [0.852, 2.548, 16.752], [3.858, 8.16, 15.909], [9.976, 7.191, 16.003], [3.466, 1.193, 19.773], [1.31, 1.333, 9.967], [0.777, 2.365, 11.362], [3.958, -0.522, 15.618], [5.97, 4.728, 19.563], [9.99, 2.949, 19.428], [9.155, 8.7, 16.717], [1.343, 9.674, 18.541], [7.672, 1.486, 16.134], [9.496, 2.031, 16.313], [10.114, 0.988, 14.897], [7.359, 1.443, 18.24], [6.253, 2.934, 17.872], [1.687, 3.909, 10.988], [5.649, 0.026, 15.297]]}, "run_times": ["melt and quench of 2 cells with the learned potential PET-MAD, 64 runs (165 atoms): 2,139 to 5,651 s each on 4 vCPUs (AMD EPYC, Intel Xeon).", "r²SCAN relaxation, 128 runs (165 atoms): 107 to 778 s each on 16 vCPUs (AMD EPYC, Intel Xeon).", "HSE06 single point, 4 runs (165 atoms): 545 to 797 s each on 16 vCPUs (AMD EPYC)."]}